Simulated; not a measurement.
{"formula": "Hf3TiPd12", "space_group": "P4/mmm", "property": "orbital make-up of the electronic states", "method": {"name": "r²SCAN, with Löwdin's projections of the states", "program": "our DFT code", "known_error": "In our tests on 61 crystals, our DFT code and VASP agreed within 0.05 eV on a centre and 1 point on a share nine times in ten, but another choice of orbitals often changes a share by 10 to 60% of itself, and typically moves a centre by 0.1 eV, or by 0.3 for an early metal's d and 0.7 for a metal's p."}, "notes": ["Our DFT code projects the states on free atoms' orbitals, made orthogonal by Löwdin's method, and our own script averages over energy, so counts and shares are approximate.", "A shell's centre is the mean energy of the middle 80% of its filled states, over all its element's atoms, and its marks are the means around their 10% and 90% points. Its count includes its share of the bonds, so a formally empty shell has one too.", "Energies are from the Fermi level, and states are counted down to −12 eV, or −17 for Hf 5d and Ti 3d. A shell may have gaps between its marks, so its centre is a mean and needn't be a level. Weight in a distant band can pull a mark far out, and the centre too.", "Densities of states are of both spins, and are converged to about 5%, except beside narrow peaks and in dips. Those at the Fermi level are averaged over about 0.1 eV, so beside a steep edge they take in its tail.", "The rest of the states lies in shells that aren't named, such as most elements' outer s, or in no orbital, as between the atoms. Most metals' empty p shells aren't projected on, so their neighbours' counts and shares take in part of that weight.", "These states are calculated without spin–orbit coupling, which would split Hf 5d.", "The remaining notes are on the crystal's structure and ground state.", "r²SCAN can give a metal moments that are too large, or that the real one lacks, and can choose the wrong order."], "caution": "The crystal's structure or ground state is in some doubt; see the notes after the results.", "values": {"filled_shells": {"Hf 5d": {"electrons_per_atom": 2.7, "centre_eV": -4.08, "lower_mark_eV": -6.1, "upper_mark_eV": -1.6}, "Ti 3d": {"electrons_per_atom": 2.6, "centre_eV": -2.96, "lower_mark_eV": -5.6, "upper_mark_eV": -0.5}, "Pd 4d": {"electrons_per_atom": 9.3, "centre_eV": -4.02, "lower_mark_eV": -5.8, "upper_mark_eV": -2.1}}, "states_at_the_fermi_level_per_eV_per_atom": 0.15, "mean_states_per_eV_per_atom_in_ranges_from_the_fermi_level": {"−1.5 to 0 eV": 0.25, "−0.3 to 0 eV": 0.097, "0 to 0.3 eV": 0.39, "0 to 1.5 eV": 1.12}, "shares_at_the_fermi_level_percent": {"Ti 3d": 50, "Pd 4d": 16, "Hf 5d": 8, "the rest": 26}, "states_at_the_fermi_level_per_eV_per_atom_of_its_element": {"Hf 5d": 0.06, "Ti 3d": 1.2, "Pd 4d": 0.032}}, "structure": {"cell": {"a": 3.96, "c": 15.841}, "sites": [["Hf", "1a", 0, 0, 0], ["Hf", "2g", 0, 0, 0.2537], ["Ti", "1b", 0, 0, 0.5], ["Pd", "1c", 0.5, 0.5, 0], ["Pd", "1d", 0.5, 0.5, 0.5], ["Pd", "2h", 0.5, 0.5, 0.2518], ["Pd", "4i", 0, 0.5, 0.1259], ["Pd", "4i", 0, 0.5, 0.3781]], "relaxed_in": "r²SCAN", "starting_structure": "a calculated one from the Alexandria database"}, "ground_state": {"method": "r²SCAN", "program": "our DFT code", "energy_above_hull_meV_per_atom": 12, "magnetic_order": "antiferromagnetic", "kind_of_order_is_decided_in_this_method": false}, "notes_on_the_results": {"notes": ["Within 1.5 eV of the Fermi level the density of states, per eV and atom and averaged over about 0.1 eV, is highest (1.69) at +0.80 eV. It stays above half of that from +0.33 to +1.48 eV. Within 1.5 eV of the Fermi level it is lowest (0.066) at −0.50 eV.", "The remaining notes are on the crystal's structure and ground state.", "The magnetic order is undecided, since the lowest states are too close to rank with confidence."]}, "run_times": {"this_property": ["Our DFT code, r²SCAN single point with density of states (32 atoms, 147 k-points, 720-point k-mesh for the density of states, spin-polarised): 11 min on 16 vCPUs (Intel Xeon)."]}}